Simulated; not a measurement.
{"step": "cyclo[CH(SiH)CHCHCHCH]* → (Cp)* + SiH*", "abbreviations": {"Cp": "cyclopentadienyl, C5H5"}, "face": "C54-TiSi₂(131)", "about": "Part of a network of reactions for the thermal atomic layer deposition of TiSi2 on itself. The slab was cut from the crystal at rev-vdW-DF2's lattice (a = 4.805, b = 8.267, c = 8.541 Å), and is 7.5 Å thick, with its lowest 50% of atoms held and Si and Ti outermost. In rev-vdW-DF2 its surface energy is 10% above that of the lowest face that was tried, (111), at chemical potentials midway between those of the film's equilibria with its two neighbouring solids. In rev-vdW-DF2's tests of this slab with Cl, CO and an adatom, a finer k-mesh than the energies' moved an energy of adsorption by up to 0.01 eV (0.8%), a wider cell (where the site was the same) by 0.008 eV (0.5%), and more held layers by 0.01 eV (0.7%), where the percentages are of those energies' mean size. By rev-vdW-DF2's static energies this ending would take up more Si even at the film's Si-poor limit, so a lone fragment here binds to a face that would probably be partly covered. The film is taken to be this form of the crystal, though it may grow in another, or be amorphous.", "method": "Plane-wave PAW DFT in our DFT code. rev-vdW-DF2 made the structures and vibrations, from starts that learned potentials proposed, and r²SCAN+rVV10, optB88-vdW and RPBE are single points on those structures. optB88-vdW is close kin to rev-vdW-DF2, so their agreement shows little, and RPBE has no dispersion, so it binds large fragments too weakly. A star marks what is adsorbed. Each fragment is alone in its cell on a clean face, where a film that grows is crowded and rough. Energies are electronic, with no zero-point energy unless they say so. The slab is Ti24Si48, with its lowest 36 atoms held, in a cell of 1.11 nm² by 25 Å, with a dipole correction. Its k-mesh is 2×2 shifted for structures and 3×3 shifted for energies, which are extrapolated from a Gaussian smearing of 0.2 eV. Each energy had a search for lower electronic states. rev-vdW-DF2's also tested for a magnet, and the other methods have spin only where it found one. Wavenumbers are with the slab held still, so by the reduced mass the stretch of a bond to one of its atoms is too low, by up to about half where that atom is much the lighter. Reactants and products are each at their lowest found, and apart, from runs that aren't among those timed here. Atoms count as bonded within 1.22 times the sum of their covalent radii plus 0.1 Å, and hollows of different stacking aren't told apart.", "search": "The learned potential PET-MAD began 18 scans and 40 guesses with the bonds half made, and refined the lowest, which it also tried at 24 other places. Another learned potential climbed from 32 copies of the lowest tops. DFT tried 3 of the lowest paths, and a lower one may exist. Moves between sites and conformers are taken to be faster than the step. One calculator jumped between all these structures, which is the likely cause of any warning on its trajectory's energy.", "known_errors": ["Against 15 barriers of small molecules on Ru, Rh, Ir and NiAl, derived from measurements (three are those of functionals that match molecular beams, one of them RPBE), the mean absolute error was 0.41 eV (46% of the mean size) in rev-vdW-DF2, 0.50 (55%) in r²SCAN+rVV10, 0.35 (39%) in optB88-vdW and 0.16 (18%) in RPBE. On average rev-vdW-DF2 put the 7 from the gas 0.56 eV (77%) too low, the 5 splittings on the surface 0.29 eV (31%) too low and the 3 recombinations 0.28 eV (22%) too high. In rev-vdW-DF2, 29 differences between them of over 0.2 eV (0.87 on average) were 58% off, and 86% had the right sign. So rev-vdW-DF2 missed our pass mark (0.2 eV and 25%, with differences under 50% off and 85% right in sign). RPBE met it. Trends between faces are barely tested. No measured case had a halogen, a precursor or a large ligand, or was on Mo or a silicide.", "A random 162 steps were searched again on PET-MAD alone, about three times as hard and from another seed. In rev-vdW-DF2 its top was over 0.1 eV lower (about 14% of a typical barrier) in 24, and that much higher in 11. Only 10 of the lower ones were converged saddles that lead to the products, and those were at most 0.5 eV lower.", "As a test of the program alone, VASP made r²SCAN+rVV10 single points on the same structures for 1099 steps of smaller fragments without spin. Its barriers differed from our DFT code's by a mean 0.004 eV (0.6% of their mean size), and by at most 0.03."], "outcome": "The top is a saddle that was converged on DFT's forces, with a negative curvature along its mode. DFT relaxations from its two sides gave the structures before and after it. Those could stop at 0.05 eV/Å, so either may be a shelf and no true minimum.", "top_above_the_reactants_eV": {"rev-vdW-DF2": 0.1, "r²SCAN+rVV10": 0.15, "optB88-vdW": 0.14, "RPBE": 0.27, "range": "0.17 eV, 103% of their mean size (0.05 eV without RPBE)"}, "reaction_energy_eV": {"rev-vdW-DF2": -1.08, "r²SCAN+rVV10": -0.98, "optB88-vdW": -1.07, "RPBE": -0.94, "range": "0.14 eV, 14% of their mean size (0.10 eV without RPBE)", "signs": "agree"}, "rates": {"about": "By transition-state theory, at kT/h over the highest in free energy of the top and the two sides, with no tunnelling, diffusion or count of equivalent paths. Where two fragments meet, a constant is per site, and is to be multiplied by both coverages. The adsorbate's atoms vibrate harmonically on a rigid slab, with imaginary modes and those under 50 cm⁻¹ raised to that, which understates the entropy of what is loosely bound.", "°C": [200, 300, 400], "forward": {"rev-vdW-DF2_zero_point_change_to_the_top_eV": -0.01, "rev-vdW-DF2_prefactor_over_the_top_at_300_°C_per_s": "6.5e+11", "log10_rate_constant_per_s": {"rev-vdW-DF2": [10.9, 11.1, 11.2], "r²SCAN+rVV10": [10.3, 10.6, 10.8], "optB88-vdW": [10.5, 10.7, 10.9], "RPBE": [9.0, 9.5, 9.9], "range": [1.9, 1.6, 1.3], "range_without_RPBE": [0.6, 0.5, 0.4]}}, "backward": {"rev-vdW-DF2_zero_point_change_to_the_top_eV": -0.03, "rev-vdW-DF2_prefactor_over_the_top_at_300_°C_per_s": "1.2e+12", "log10_rate_constant_per_s": {"rev-vdW-DF2": [-0.2, 2.0, 3.5], "r²SCAN+rVV10": [0.3, 2.4, 3.8], "optB88-vdW": [-0.5, 1.7, 3.3], "RPBE": [-0.5, 1.7, 3.3], "range": [0.8, 0.7, 0.5], "range_without_RPBE": [0.8, 0.7, 0.5]}}}, "in_rev-vdW-DF2": {"apart": {"cyclo[CH(SiH)CHCHCHCH]*": "Si to 3 Si and 2 Ti; H to 1 Ti; C to 1 Ti", "(Cp)*": "C to 1 Ti (×5)", "SiH*": "Si to 3 Si and 2 Ti; H to 1 Ti"}, "along_the_path": {"before": {"eV_against_the_top_on_the_structures_mesh": -0.02, "parting_Si1–C3_Å": 1.94, "bonded": "Si to 3 Si and 2 Ti; H to 1 Ti; C to 1 Ti (×4)"}, "top": {"eV_against_the_top_on_the_structures_mesh": 0.0, "parting_Si1–C3_Å": 2.0, "bonded": "Si to 3 Si and 2 Ti; H to 1 Ti; C to 1 Ti (×5)"}, "after": {"eV_against_the_top_on_the_structures_mesh": -0.33, "parting_Si1–C3_Å": 2.96, "bonded": "Si to 3 Si and 2 Ti; C to 1 Ti (×5)"}}, "at_the_top": {"bonds_to_the_slab_Å": {"Si1–Si(s)": [2.32, 2.37, 2.67], "Si1–Ti(s)": [2.62, 2.79], "H2–Ti(s)": [2.0], "C3–Ti(s)": [2.66], "C5–Ti(s)": [2.55], "C7–Ti(s)": [2.46], "C9–Ti(s)": [2.43], "C11–Ti(s)": [2.49]}, "own_bonds_Å": {"Si1–H2": 1.64, "Si1–C3": 2.0, "C3–C5": 1.49, "C5–C7": 1.39, "C7–C9": 1.44, "C3–C11": 1.49, "C9–C11": 1.4}, "bader_charge_e": -0.62, "bader_charges_e": {"Si1": 0.77, "C3": -0.55, "C5": -0.14, "C7": -0.12, "C9": -0.12, "C11": -0.15}, "work_function_eV": {"clean": 4.38, "with_it": 3.84}, "d_band_centre_of_the_bonded_atoms_when_clean_eV": 0.95, "largest_move_of_a_slab_atom_Å": 0.36, "wavenumbers_cm-1": "9i 95 133 177 215 225 277 302 342 552 562 614 737 747 780 805 824 858 877 941 951 1038 1048 1056 1080 1161 1252 1358 1375 1411 1433 2904 3112 3129 3131 3145", "structure_Å": "Si1 0.00 0.00 1.07; H2 1.48 0.18 1.73; C3 -0.77 -1.09 2.56; H4 -0.53 -0.49 3.45; C5 -0.11 -2.43 2.51; H6 0.96 -2.59 2.59; C7 -1.09 -3.43 2.45; H8 -0.90 -4.50 2.43; C9 -2.38 -2.81 2.41; H10 -3.34 -3.33 2.39; C11 -2.22 -1.42 2.41; H12 -3.01 -0.68 2.48; Si(s) 0.83 -1.29 -0.73; Si(s) -2.09 0.00 -0.60; Si(s) -0.40 2.02 0.01; Ti(s) 2.27 0.75 -0.01; Ti(s) -1.33 -2.32 0.27"}}, "run_times": ["a search for a fragment's poses with the learned potential PET-MAD (84 atoms): 770 s on 16 vCPUs (Intel Xeon).", "a search for a step's saddles with the learned potential PET-MAD (84 atoms): 1,009 s on 16 vCPUs (AMD EPYC).", "rev-vdW-DF2 search for a saddle and its ends in our DFT code, with the learned potential PET-MAD choosing the steps, 2 runs (84 atoms): 88 to 557 s each on 16 vCPUs (AMD EPYC).", "rev-vdW-DF2 relaxation of a slab in our DFT code (72 atoms): 31 s on 16 vCPUs (AMD EPYC).", "rev-vdW-DF2 single point on a slab in our DFT code, with a search for lower electronic states, 3 runs (72 to 84 atoms): 14 to 652 s each on 16 vCPUs (AMD EPYC, Intel Xeon).", "r²SCAN+rVV10 single point on a slab in our DFT code, with a search for lower electronic states, 2 runs (72 to 84 atoms): 104 to 153 s each on 16 vCPUs (AMD EPYC, Intel Xeon).", "optB88-vdW single point on a slab in our DFT code, with a search for lower electronic states, 2 runs (72 to 84 atoms): 31 to 91 s each on 16 vCPUs (AMD EPYC, Intel Xeon).", "RPBE single point on a slab in our DFT code, with a search for lower electronic states, 2 runs (72 to 84 atoms): 34 to 40 s each on 16 vCPUs (AMD EPYC, Intel Xeon).", "searches for saddles and their ends with a learned potential, and not DFT (84 atoms): 27 s on one shared H100.", "rev-vdW-DF2 force constants of an adsorbate by finite differences in our DFT code, 2 runs (84 atoms): 410 to 984 s each on 16 vCPUs (AMD EPYC, Intel Xeon)."]}